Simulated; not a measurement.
{"formula": "Be2(BO3)(OH)", "space_group": "Pbca", "property": "the electronic and static permittivities, Born charges and optical vibrations at Γ", "method": {"name": "the dielectric response, starting from the crystal as relaxed in RPBE", "program": "our DFT code", "run_in": "RPBE", "as_run": ["Our DFT code calculated the response to a field and the vibrations at Γ by perturbation theory in RPBE, for the relaxed crystal."], "by_quantity": ["birefringence: RPBE, of the electrons alone, at long wavelengths; in size", "refractive index: RPBE, of the electrons alone, at long wavelengths"], "in_general": "Perturbation theory gives the electronic permittivity and, except in most magnets, the Born charges. Where it can't take the ground state's functional, another stands in. Harmonic vibrations give the ions' part. Against measurements, r²SCAN's electronic permittivity was typically 5% off (HSE06's 2%), at worst 31% high or 66% low, and the top frequency 3%. Across 120 crystals, r²SCAN's static permittivity was typically 4% off below 20, and 21% above. Our DFT code gives the electrons' response and force constants. A repeat uses VASP. Our own scripts take slopes where runs give only forces or Berry phases, impose symmetry and sum rules, find the modes, and apply Gonze and Lee's formulas."}, "notes": ["Our DFT code calculated the response to a field and the vibrations at Γ by perturbation theory in RPBE, for the relaxed crystal."], "values": {"electronic_permittivity": 2.55, "static_permittivity": 4.8, "refractive_index": 1.597, "birefringence": 0.082, "lowest_optical_vibration_at_Γ_in_cm⁻¹": 94, "highest_vibration_at_Γ_without_the_longitudinal_shift_in_cm⁻¹": 3577, "highest_vibration_at_Γ_with_the_longitudinal_shift_in_cm⁻¹": 3577}, "structure": {"cell": {"a": 4.498, "b": 10.106, "c": 12.505}, "sites": [["Be", "8c", 0.2238, 0.243, 0.0679], ["Be", "8c", 0.2379, 0.0108, 0.1887], ["H", "8c", 0.0471, 0.1739, 0.7181], ["B", "8c", 0.226, 0.1137, 0.39], ["O", "8c", 0.082, 0.6108, 0.1067], ["O", "8c", 0.1178, 0.6913, 0.4623], ["O", "8c", 0.1212, 0.5442, 0.3116], ["O", "8c", 0.2071, 0.1491, 0.6692]], "relaxed_in": "RPBE", "starting_structure": "a calculated one from the Materials Project"}, "notes_on_the_results": {"notes": ["Electronic permittivity ε∞, with the ions held: 2.69 along a, 2.42 along b and 2.54 along c, with a mean of 2.55. Well below the gap and above the vibrations, the mean gives a refractive index of 1.597, and the birefringence is 0.082.", "Born charges in e, as means over directions, with their range over an element's sites: Be +1.85 to +1.88, H +0.46, B +2.02, O −1.62 to −1.38.", "Static permittivity, with the ions free and the cell held: 5.15 along a, 4.50 along b and 4.82 along c, with a mean of 4.82. Of the 2.27 that the ions add to the mean, 0.51 comes from the vibration at 705 cm⁻¹ (kinetic energy 75% Be and 20% O) and 0.29 from that at 683 cm⁻¹ (58% Be and 31% O). The lowest vibration that adds 0.1 or more is at 659 cm⁻¹ (48% Be, 31% O and 18% B), and adds 0.18. The polar vibrations' mean frequency, weighted by what each adds and taken over inverse squares, is 694 cm⁻¹. That leaves out those under 338 cm⁻¹, which together add only 0.09.", "Optical vibrations at Γ, without the longitudinal shift, run from 94 to 3577 cm⁻¹, and number 189. The lowest one's kinetic energy is 72% O, 15% Be and 12% B, and the highest one's 94% H. With the field that a long polar wave brings, the highest frequency in any direction is 3577 cm⁻¹."]}, "run_times": {"this_calculation": ["Our DFT code, RPBE DFPT Γ-point phonons, permittivity and Born charges with their ground state (64 atoms, 20 k-points, further k-points of its own for the field's response): 72 s on 16 vCPUs (AMD EPYC)."]}}